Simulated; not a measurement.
{"formula": "Nd2MgSnO6", "space_group": "P2_1/c", "property": "lattice thermal conductivity", "of": {"temperature_K": 600}, "method": {"name": "the phonons' Boltzmann equation with three-phonon, four-phonon and isotope scattering, and wave-like tunnelling between branches, on forces from r²SCAN", "program": "Our DFT code, phono3py 4.13 and FourPhonon 1.3, with our own scripts for the force constants", "known_error": "In our test of r²SCAN near 300 K on 7 crystals with such strongly damped phonons, it was typically a factor of 1.4 from the measured value, and mostly too low."}, "notes": ["The crystal is taken as perfectly ordered, and any mixing of its elements on one kind of site, as in a solid solution, would usually lower the conductivity, and greatly if their masses differ widely.", "The conductivity is a mean over directions, for the perfect lattice as it is at 0 K, whether or not that survives to this temperature.", "The force constants were fitted to the forces in 70 randomly displaced supercells, with Born charges found by perturbation theory in our DFT code with r²SCAN.", "The strongest bonds set the cubic forces' share, which says little of a loosely held atom.", "The carriers' medians are weighted by the heat that each mode carries, and that of the free path needn't be the product of the other two. These medians follow whichever modes still carry the heat, so more scattering can raise them.", "Branches are counted from the lowest at each wavevector.", "The phonons' mesh has 315 wavevectors, and a listed mode's share of the heat is that of all its equivalent wavevectors together. The modes nearest Γ also stand for the longer waves that the mesh misses, so their shares, and those of the lowest frequencies, depend on the mesh.", "Tunnelling between branches is in the conductivity, and is left out of the shares of the heat and of the medians.", "The 4f levels of Nd, which scatter phonons and hold heat in a real crystal, are left out.", "Wavevectors q are in the reciprocal axes of the conventional cell.", "Our tests of these vibrations against measurement had no crystal with a partly filled 4f shell in the core.", "The values leave out spin–orbit coupling.", "The remaining notes are on the crystal's structure and ground state.", "Nd is calculated as trivalent, with its 4f electrons held in the core, so their moment and levels are left out. Its PAW file is pslibrary's, regenerated with an added f projector that was set by agreement with VASP.", "The gap in r²SCAN is usually too narrow, but the 4f levels that are left out, above all Pr's and Tb's, can really lie inside a wide gap, and make the real one narrower still.", "The ground state's values with spin–orbit coupling are our DFT code's without it, plus the changes that VASP finds in r²SCAN, since our DFT code can't add it with our PAW files that hold 4f electrons in the core."], "caution": "Some of these results are doubtful; see the notes after them.", "values": {"conductivity_W_per_m_K": 2.6, "conductivity_by_axis_W_per_m_K": {"a": 2.8, "b": 2.4, "c": 2.7}, "isotopically_pure_conductivity_W_per_m_K": 2.6, "conductivity_in_100_nm_grains_W_per_m_K": 2.1, "conductivity_by_axis_within_one_100_nm_grain_W_per_m_K": {"a": 2.2, "b": 1.9, "c": 2.1}, "frequency_below_which_heat_is_carried_in_100_nm_grains_cm-1": {"50%": 63, "90%": 270}, "percent_of_heat_by_the_lowest_three_branches_in_100_nm_grains": 73, "lattice_thermal_diffusivity_mm2_per_s": 0.86, "isochoric_heat_capacity_MJ_per_m3_K": 3.07, "heat_carriers": {"median_free_path_nm": 27, "median_speed_km_per_s": 3.0, "median_lifetime_ps": 7.6, "percent_of_heat_capacity_that_carries_half_the_heat": 0.37}, "frequency_below_which_heat_is_carried_cm-1": {"50%": 53, "90%": 177}, "percent_of_heat_by_frequency_cm-1": {"0 to 50": 46, "50 to 100": 37, "100 to 150": 5, "150 to 200": 2, "200 to 250": 0, "250 to 300": 1, "300 to 350": 1, "350 to 400": 1, "over 400": 5}, "percent_of_heat_by_branch": {"1": 24, "2": 28, "3": 27, "4": 3, "5": 1, "6": 1, "7 to 60": 15}, "modes_that_carry_the_most_heat": [{"branch": 3, "at": "q = (1/9, 0, −1/5)", "equivalent_wavevectors": 2, "frequency_cm-1": 47, "speed_km_per_s": 5.9, "lifetime_ps": 18, "percent_of_heat": 5.1}, {"branch": 3, "at": "q = (1/9, 0, 0)", "equivalent_wavevectors": 2, "frequency_cm-1": 49, "speed_km_per_s": 5.8, "lifetime_ps": 15, "percent_of_heat": 4.3}, {"branch": 3, "at": "q = (0, 1/7, 0)", "equivalent_wavevectors": 2, "frequency_cm-1": 47, "speed_km_per_s": 5.2, "lifetime_ps": 13, "percent_of_heat": 3.4}, {"branch": 2, "at": "q = (0, 1/7, 0)", "equivalent_wavevectors": 2, "frequency_cm-1": 32, "speed_km_per_s": 3.7, "lifetime_ps": 23, "percent_of_heat": 3.2}, {"branch": 3, "at": "q = (0, 1/7, 1/5)", "equivalent_wavevectors": 4, "frequency_cm-1": 71, "speed_km_per_s": 5.3, "lifetime_ps": 6.7, "percent_of_heat": 2.9}, {"branch": 1, "at": "q = (0, 0, 1/5)", "equivalent_wavevectors": 2, "frequency_cm-1": 29, "speed_km_per_s": 3.4, "lifetime_ps": 26, "percent_of_heat": 2.6}, {"branch": 2, "at": "q = (1/9, 1/7, −1/5)", "equivalent_wavevectors": 4, "frequency_cm-1": 39, "speed_km_per_s": 3.4, "lifetime_ps": 14, "percent_of_heat": 2.6}, {"branch": 2, "at": "q = (0, 0, 1/5)", "equivalent_wavevectors": 2, "frequency_cm-1": 32, "speed_km_per_s": 3.7, "lifetime_ps": 21, "percent_of_heat": 2.5}], "heat_capacity_weighted_anharmonic_linewidth_percent_of_frequency": 5.1, "cubic_forces_at_classical_thermal_displacements_percent_of_harmonic": 21, "four_phonon_percent_of_heat_carrying_phonons_scattering": 11, "tunnelling_percent_of_conductivity": 20}, "structure": {"cell": {"a": 5.538, "b": 5.748, "c": 9.663, "beta": 124.67}, "sites": [["Nd", "4e", 0.2337, 0.056, 0.7494], ["Mg", "2a", 0, 0, 0], ["Sn", "2d", 0.5, 0, 0.5], ["O", "4e", 0.1494, 0.2003, 0.4471], ["O", "4e", 0.2464, 0.7045, 0.4453], ["O", "4e", 0.3533, 0.0347, 0.2514]], "relaxed_in": "r²SCAN", "starting_structure": "a calculated one from the Open Quantum Materials Database"}, "ground_state": {"method": "r²SCAN", "program": "our DFT code", "energy_above_hull_meV_per_atom": 0, "magnetic_order_without_4f_moments": "none"}, "notes_on_the_results": {"notes": ["The conductivity would be 10% higher without four-phonon scattering, and unchanged in the relaxation-time approximation.", "Our own correction for the longest sound waves, which phono3py's mesh samples poorly, gives 16% of the conductivity.", "The grains' walls are taken to scatter every phonon. The conductivity in grains includes 0.53 W/(m K) of tunnelling, which was calculated again with the walls' scattering added to the modes' widths. The values by axis within one grain include tunnelling.", "Tunnelling isn't calculated again for the mean values without four-phonon scattering and with one isotope of each element, but is held at 0.53 W/(m K).", "By the fitted force constants, the lowest optical mode at Γ is 88 cm⁻¹, with 73% of its kinetic energy on Nd, 14% on Sn and 12% on O; and the lowest mode of the waves that double the cell, at q = (0, 0, 1/2), is 67 cm⁻¹, moving the atoms mostly along a, with 62% of its kinetic energy on Nd, 21% on Sn and 15% on O. A mode can be low because its atoms are heavy, so these shares needn't show which atom is held most loosely.", "At 600 K its phonons are strongly damped. Heat then also shifts their frequencies, which is left out, and can change the value by a third or more.", "A separate calculation of its harmonic spectrum, by frozen waves, found no imaginary mode at its own wavevectors."]}, "run_times": {"this_property": ["Drawing of randomly displaced supercells: 2 s on 4 vCPUs (Intel Xeon).", "Our DFT code, r²SCAN single point, 74 runs: from 8 s (60 atoms, 6 k-points) to 27 s (100 atoms, 2×2×2 k-mesh) on 16 vCPUs (AMD EPYC), summing to 18 min.", "Our DFT code, r²SCAN DFPT permittivity and Born charges with their ground state (20 atoms, 36 k-points, 144-point k-mesh for the field's response in a reduced basis): 2.8 min on 16 vCPUs (AMD EPYC).", "phono3py and FourPhonon, phonon Boltzmann transport with three-phonon scattering and randomly sampled four-phonon processes, after a fit of force constants to given forces (20 atoms, 315 three-phonon q-points): 5.2 min on 16 vCPUs (AMD EPYC).", "Together these used 6.8 vCPU-hours."]}}